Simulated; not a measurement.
{"formula": "La6MoO12", "space_group": "R-3", "property": "point defect", "of": {"defect": "Nb on Mo's site"}, "method": {"name": "HSE06 supercell at one k-point, with the atoms held where r²SCAN left them after a search in PBEsol, and corrected for its size", "program": "VASP 6.6.1, with our DFT code for the band gap and the permittivities, and pydefect 0.10.1 for the correction", "known_error": "Only two deep acceptors' levels were checked, which were 0.06 and 0.13 eV deeper than measured; it binds localised holes less deeply than our study in r²SCAN, by up to 2 eV in the widest gaps."}, "notes": ["Charges from +1 to −1 were calculated, in a supercell of 57 atoms whose images lie 9.9 Å apart. There, at one mean-value k-point, away from Γ, VASP relaxed nine defect structures with PBEsol, and then, with r²SCAN, the best at each charge that the defect held. A relaxation stops, often at its first step in the second functional, once it is predicted to gain under 4 meV more in the first or 8 meV in the second, and that gain is counted. One that runs out of steps may have up to 50 meV left. The size correction (after Kumagai and Oba) uses a static permittivity of 22 to 36 by axis.", "Where Nb has a partly filled d or f shell, its levels are less sure, since its structures and spins come from semilocal functionals, and a hybrid too can misplace such a shell.", "This Nb has no valence electron left to give once the defect's charge is −1, so at +1 the further holes are on the host's atoms. Only the nearest neighbours are listed, so longer bonds may be left out.", "In such a compound of Mo, HSE06's gap may be too wide as well as too narrow, and the levels' depths err with it.", "The remaining notes are on the crystal's structure and ground state.", "The gap in r²SCAN is typically 20 to 30% too narrow, by our tests."], "caution": "Some of these results are doubtful; see the notes after them.", "values": {"host_band_gap_eV": 3.72, "stable_charges": null, "transition_levels": [{"charges": "+1/-1", "above_valence_band_eV": null, "below_conduction_band_eV": null}]}, "structure": {"cell": {"a": 10.294, "c": 9.939}, "sites": [["La", "18f", 0.0482, 0.2566, 0.6486], ["Mo", "3a", 0, 0, 0], ["O", "18f", 0.0375, 0.2277, 0.4046], ["O", "18f", 0.0403, 0.1754, 0.8939]], "relaxed_in": "r²SCAN", "starting_structure": "a calculated one from the Alexandria database"}, "ground_state": {"method": "r²SCAN", "program": "our DFT code", "energy_above_hull_meV_per_atom": 8, "magnetic_order": "none"}, "notes_on_the_results": {"notes": ["VASP then ran HSE06 on three of the defect's structures and on the perfect cell, with the atoms held. Those are the states that were stable in r²SCAN or might become so, with any other spin that lay lowest in PBEsol but that neither of the two could hold, and the hybrid hasn't tested any other charge. The valence-band top is the perfect cell's highest level, moved by r²SCAN's step from its k-point to the true top, and the gap of 3.7 eV is HSE06's by our DFT code.", "The study in r²SCAN has these doubts. A hole traps itself beside it by 0.71 eV, and in the perfect crystal by 0.69 eV, so the defect hardly binds it, and the energy and levels at a charge of 0 aren't counted. The hybrid ran only on its structures, so a level beside a charge of 0 isn't settled here either.", "As the Fermi level rises through the gap, the defect's charge seems to go from +1 to −1. (+1/−1) isn't settled, and came out 0.87 eV above the valence-band top and 2.85 eV below the conduction-band bottom. It takes more than one electron at once (negative U), and there the charge 0 lies 0.29 eV higher.", "Counting from the valence-band top, the study from r²SCAN's energies, in the same gap, has (+1/0) at 0.69 eV; (0/−1) at 0.71 eV. That study's energy at a charge of 0 isn't plain r²SCAN's, whose self-interaction tends to spread a carrier. The trapped hole's energy is taken from its orbital, as calculated in the same structure without that carrier. Not all of that study's levels are settled.", "At a charge of −1, it has 6 O at 2.03 to 2.06 Å, where Mo had 6 O at 1.95 Å. At a charge of +1, it has 6 O at 1.89 to 2.21 Å, where Mo had 6 O at 1.95 Å, and lies 0.4 Å off the site, and 2 O atoms have moved 0.6 to 0.7 Å off their sites, and two O have formed a bond of 1.52 Å.", "With self-interaction taken out, the study in r²SCAN traps a hole 0.71 eV from the valence-band top, at a charge of 0. Methods can differ by half an eV or more on such a carrier, even on one structure."]}, "run_times": {"this_property": ["Our DFT code, r²SCAN single point (19 atoms, 54 k-points): 9 s on 4 vCPUs (Intel Xeon 6975P-C).", "Our DFT code, HSE06 single point with band energies (19 atoms, 54 k-points, bands at 2 k-points): 2.5 min on 16 vCPUs (AMD EPYC).", "Our DFT code, r²SCAN single point with band energies (19 atoms, 81 k-points, bands at 4 k-points): 19 s on 4 vCPUs (Intel Xeon Platinum 8488C).", "Our DFT code, r²SCAN DFPT Γ-point phonons, permittivity and Born charges with their ground state (19 atoms, 54 k-points, further k-points of its own for the field's response): 2.0 min on 4 vCPUs (Intel Xeon 6975P-C).", "pydefect, finite-size charge corrections, 14 runs: 2 to 3 s each on 4 vCPUs (AMD EPYC), summing to 34 s.", "Its runs, timed or not, include those on the perfect crystal, and the semilocal search for the defect's structures."]}}